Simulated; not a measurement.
{"formula": "FeTi3S6", "space_group": "P-31c", "property": "orbital make-up of the electronic states", "method": {"name": "r²SCAN, with Löwdin's projections of the states", "program": "our DFT code", "known_error": "In our tests on 61 crystals, our DFT code and VASP agreed within 0.05 eV on a centre and 1 point on a share nine times in ten, but another choice of orbitals often changes a share by 10 to 60% of itself, and typically moves a centre by 0.1 eV, or by 0.3 for an early metal's d and 0.7 for a metal's p."}, "notes": ["Our DFT code projects the states on free atoms' orbitals, made orthogonal by Löwdin's method, and our own script averages over energy, so counts and shares are approximate.", "A shell's centre is the mean energy of the middle 80% of its filled states, over all its element's atoms, and its marks are the means around their 10% and 90% points. Its count includes its share of the bonds, so a formally empty shell has one too.", "Energies are from the Fermi level, and states are counted down to −12 eV, or −17 for Ti 3d and S 3p. A shell may have gaps between its marks, so its centre is a mean and needn't be a level. Weight in a distant band can pull a mark far out, and the centre too.", "Densities of states are of both spins, and are converged to about 5%, except beside narrow peaks and in dips. Those at the Fermi level are averaged over about 0.1 eV, so beside a steep edge they take in its tail.", "The rest of the states lies in shells that aren't named, such as most elements' outer s, or in no orbital, as between the atoms. Most metals' empty p shells aren't projected on, so their neighbours' counts and shares take in part of that weight.", "The remaining notes are on the crystal's structure and ground state.", "A real form can lie above another if it is made at high pressure or temperature. DFT can also misrank two forms, as r²SCAN puts rutile above anatase, and hcp Co above bcc.", "r²SCAN can give a metal moments that are too large, or that the real one lacks, and can choose the wrong order."], "caution": "The crystal's structure or ground state is in some doubt; see the notes after the results.", "values": {"filled_shells": {"Fe 3d": {"electrons_per_atom": 6.3, "centre_eV": -3.77, "lower_mark_eV": -5.7, "upper_mark_eV": -0.8}, "Ti 3d": {"electrons_per_atom": 2.7, "centre_eV": -3.41, "lower_mark_eV": null, "upper_mark_eV": -0.6}, "S 3p": {"electrons_per_atom": 4.7, "centre_eV": -4.0, "lower_mark_eV": -5.9, "upper_mark_eV": -2.0}}, "states_at_the_fermi_level_per_eV_per_atom": 0.12, "mean_states_per_eV_per_atom_in_ranges_from_the_fermi_level": {"−1.5 to 0 eV": 0.32, "−0.3 to 0 eV": 0.16, "0 to 0.3 eV": 0.54, "0 to 1.5 eV": 1.06}, "shares_at_the_fermi_level_percent": {"Ti 3d": 65, "Fe 3d": 17, "S 3p": 13, "the rest": 5}, "states_at_the_fermi_level_per_eV_per_atom_of_its_element": {"Fe 3d": 0.21, "Ti 3d": 0.26, "S 3p": 0.026}}, "structure": {"cell": {"a": 6.029, "c": 11.458}, "sites": [["Fe", "2b", 0, 0, 0], ["Ti", "2c", "1/3", "2/3", 0.25], ["Ti", "4f", "1/3", "2/3", 0.4986], ["S", "12i", 0.0051, 0.3383, 0.1235]], "relaxed_in": "r²SCAN", "starting_structure": "a calculated one from the Materials Project"}, "ground_state": {"method": "r²SCAN", "program": "our DFT code", "energy_above_hull_meV_per_atom": 52, "magnetic_order": "antiferromagnetic"}, "notes_on_the_results": {"notes": ["Part of Ti 3d lies far down, among the s bands, which pull its lower mark down to −8.3 eV, so that isn't given as a value.", "Within 1.5 eV of the Fermi level the density of states, per eV and atom and averaged over about 0.1 eV, is highest (1.66) at +0.95 eV. It stays above half of that from +0.23 to +1.43 eV. Within 1.5 eV of the Fermi level it is lowest (0.11) at −0.05 eV.", "The remaining notes are on the crystal's structure and ground state.", "The crystal lies 52 meV per atom above another structure of this formula, one from the Materials Project in space group R-3.", "A distortion to a lower symmetry strains the crystal by up to 0.7% and shifts atoms by up to 0.07 Å, which is averaged out in the structure that is given.", "The ground state's bands, in r²SCAN, touch or overlap only slightly, and that functional can close a real gap."]}, "run_times": {"this_property": ["Our DFT code, r²SCAN single point with density of states (40 atoms, 72 k-points, 462-point k-mesh for the density of states, spin-polarised): 16 min on 16 vCPUs (Intel Xeon)."]}}